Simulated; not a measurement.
{"material": "amorphous Sc₀.₆Zr₀.₄O₁.₇ on 4H-SiC", "family": "amorphous insulators on GaN and silicon carbide", "design": {"channel": "4H-SiC", "host": "Sc", "guest": "Zr", "share": 0.4, "nitrogen": 0}, "what": "one cell of amorphous Sc₀.₆Zr₀.₄O₁.₇", "formula": "Sc24Zr16O68", "method": "Quenched from the melt with the learned potential PET-MAD, which also gave the vibrations, and relaxed with its cell in r²SCAN (our DFT code). The gap with vibrations is from one snapshot, so its difference from the gap at rest is noisy. A gap is at Γ. It passes over one filled level for every 20 anions, and up to as many empty ones that are spread over fewer than ten atoms. The optical permittivity is from r²SCAN in VASP.", "check_against_measurements": {"summary": "Barriers for holes were compared with 18 photoemission values from three groups, mostly of simple oxides on GaN. A change of insulator within one group's values was 0.63 eV off, against 1.03 eV for predicting no change, but among the metal oxides alone it was hardly better than predicting no change. Barriers for electrons failed the same check (1.6 eV off, no better than no change), and oxynitrides, the interface's own dipole and the other properties are unchecked.", "properties": {"barrier for holes": {"bar": "missed, with an error in a change of 0.63 eV, where 0.5 was allowed and predicting no change gives 1.03", "least_change_taken_as_resolved": "0.65 eV"}}, "failed": {"barrier for electrons": "an error in a change of 1.63 eV, against a bar of 0.50 and 1.60 for predicting no change"}}, "known_limit": "Against 12 measured cases on GaN and SiC, ten of this method's conduction edges were within about 0.8 eV, as often high as low. MgO's was about 3 eV too low, and that of an oxide of Al and Ti 1.5 eV too high. So a change in the barrier for electrons between insulators was no better than predicting none.", "caveats": ["By our own rule, a cell is partly crystallised if its cations' strongest Bragg peak is over half a perfect crystal's. Glassy ones have 0.15 to 0.4 of it, and some lie between.", "The hybrid's gaps of these glasses can miss those of real films by about 2 eV either way. Silica's is 9.9 eV against a measured 8.9 (Afanas'ev and Stesmans, 2000), and MgO's barriers on GaN are 2.3 eV for holes and 0.1 for electrons, against a measured 1.2 and 2.8 (Supardan and colleagues, 2019)."], "quench_ps": 14.4, "partly_crystallised": false, "density_g_cm3": 4.413, "optical_permittivity_zz": 4.319, "gap_ev": {"r2scan": 4.215, "hse06": 5.347, "dielectric_dependent_pbe0": 5.934, "dielectric_dependent_pbe0_with_vibrations": 5.338}, "cations": {"Sc": {"anions_around": 6.125, "median_bond_angstrom": 2.131}, "Zr": {"anions_around": 6.375, "median_bond_angstrom": 2.119}}, "largest_force_left_ev_angstrom": 0.017, "structure_from_learned_potential": {"lattice_angstrom": [[11.164, 0.0, 0.0], [0.0, 11.164, 0.0], [0.0, 0.0, 11.164]], "sites_fractional": [["O", 0.4842, 0.1414, 0.7], ["O", 0.9699, 0.8877, 0.5465], ["O", 0.6224, 0.368, 0.6207], ["O", 0.0924, 0.5177, 0.936], ["O", 0.6833, 0.5357, 0.4474], ["O", 0.8789, 0.6356, 0.2958], ["Zr", 0.3632, 0.9209, 0.4749], ["Zr", 0.6577, 0.9275, 0.3318], ["Sc", 0.0341, 0.9914, 0.3749], ["O", 0.1984, 0.3332, 0.0844], ["Sc", 0.4864, 0.481, 0.0769], ["O", 0.9737, 0.3486, 0.6746], ["O", 0.6798, 0.5931, 0.7109], ["Zr", 0.7486, 0.5734, 0.896], ["Zr", 0.3261, 0.2152, 0.7448], ["O", 0.6893, 0.7591, 0.892], ["Sc", 0.2251, 0.987, 0.181], ["Zr", 0.1623, 0.5026, 0.1444], ["O", 0.0228, 0.802, 0.3393], ["O", 0.2366, 0.7076, 0.8685], ["Sc", 0.4855, 0.2019, 0.2707], ["Sc", 0.9095, 0.7336, 0.4593], ["Sc", 0.046, 0.9693, 0.9812], ["O", 0.4805, 0.7993, 0.5855], ["O", 0.3963, 0.3798, 0.8042], ["O", 0.3775, 0.0988, 0.4562], ["Sc", 0.0845, 0.9758, 0.6521], ["O", 0.792, 0.4078, 0.2598], ["O", 0.9407, 0.8072, 0.9999], ["O", 0.1114, 0.5572, 0.3184], ["Sc", 0.1333, 0.4098, 0.6037], ["O", 0.8673, 0.1741, 0.1652], ["O", 0.2662, 0.2857, 0.586], ["O", 0.7523, 0.1564, 0.6519], ["Zr", 0.6452, 0.7885, 0.0681], ["O", 0.3895, 0.1407, 0.9101], ["Sc", 0.585, 0.7768, 0.7282], ["O", 0.6404, 0.0315, 0.4808], ["O", 0.0378, 0.946, 0.1676], ["Sc", 0.7143, 0.5709, 0.2584], ["O", 0.8792, 0.0967, 0.4186], ["O", 0.7764, 0.8997, 0.1666], ["O", 0.359, 0.1037, 0.1918], ["Zr", 0.7448, 0.0685, 0.0721], ["Sc", 0.0535, 0.6993, 0.9104], ["Sc", 0.5319, 0.478, 0.7356], ["Sc", 0.326, 0.213, 0.0562], ["O", 0.8248, 0.4191, 0.8447], ["O", 0.7478, 0.6265, 0.0761], ["O", 0.77, 0.842, 0.4398], ["Zr", 0.7715, 0.4719, 0.5841], ["O", 0.6841, 0.157, 0.9221], ["Sc", 0.5195, 0.4352, 0.4189], ["Zr", 0.3018, 0.7231, 0.0483], ["O", 0.7304, 0.8881, 0.7051], ["O", 0.3281, 0.7192, 0.4224], ["O", 0.1072, 0.0985, 0.5138], ["O", 0.603, 0.2726, 0.3965], ["O", 0.3219, 0.5307, 0.0069], ["O", 0.1752, 0.3557, 0.7868], ["O", 0.4824, 0.889, 0.344], ["O", 0.8432, 0.3364, 0.4681], ["Sc", 0.7718, 0.2357, 0.3214], ["Sc", 0.4521, 0.7106, 0.2743], ["O", 0.5856, 0.4959, 0.9241], ["O", 0.2131, 0.9292, 0.3701], ["O", 0.2036, 0.5663, 0.662], ["O", 0.0135, 0.3971, 0.1866], ["O", 0.9498, 0.082, 0.695], ["Zr", 0.2822, 0.8935, 0.8119], ["O", 0.3682, 0.3227, 0.3529], ["Sc", 0.9362, 0.7874, 0.1763], ["Zr", 0.2372, 0.2147, 0.4174], ["O", 0.6498, 0.1015, 0.2353], ["O", 0.9282, 0.5601, 0.5217], ["Zr", 0.9511, 0.4629, 0.3519], ["O", 0.3058, 0.6041, 0.2098], ["O", 0.5318, 0.5264, 0.2552], ["O", 0.4389, 0.5161, 0.554], ["O", 0.427, 0.6271, 0.7629], ["Zr", 0.0005, 0.3816, 0.8545], ["O", 0.9706, 0.2338, 0.9409], ["O", 0.1566, 0.1078, 0.0422], ["Sc", 0.7994, 0.9858, 0.5667], ["O", 0.4829, 0.7061, 0.075], ["Zr", 0.0426, 0.2236, 0.1298], ["O", 0.2345, 0.897, 0.9938], ["O", 0.8662, 0.0112, 0.9306], ["O", 0.0795, 0.3376, 0.446], ["O", 0.461, 0.8939, 0.8182], ["O", 0.5988, 0.9605, 0.021], ["Sc", 0.9538, 0.2091, 0.5479], ["Sc", 0.5998, 0.187, 0.5689], ["Zr", 0.3505, 0.6634, 0.5962], ["Sc", 0.8345, 0.1581, 0.8157], ["O", 0.1221, 0.1458, 0.2791], ["Sc", 0.1881, 0.7275, 0.3091], ["O", 0.4725, 0.3075, 0.1185], ["O", 0.0591, 0.8756, 0.8152], ["O", 0.3084, 0.8232, 0.198], ["O", 0.1158, 0.6839, 0.1008], ["O", 0.6307, 0.7477, 0.2536], ["Zr", 0.2705, 0.513, 0.8327], ["Sc", 0.5377, 0.0588, 0.8681], ["O", 0.2246, 0.0587, 0.7556], ["Sc", 0.8519, 0.8422, 0.8314], ["O", 0.2533, 0.8525, 0.6308], ["O", 0.9024, 0.6639, 0.8208]]}, "structure_after_r2scan": {"lattice_angstrom": [[11.115, 0.128, 0.072], [0.128, 10.875, 0.277], [0.072, 0.277, 11.297]], "sites_fractional": [["O", 0.4432, 0.1407, 0.6806], ["O", 0.979, 0.8803, 0.542], ["O", 0.6615, 0.3265, 0.6596], ["O", 0.1123, 0.5155, 0.9505], ["O", 0.6799, 0.5251, 0.4538], ["O", 0.8752, 0.6378, 0.2949], ["Zr", 0.3628, 0.9194, 0.4752], ["Zr", 0.6646, 0.9261, 0.3286], ["Sc", 0.0432, 0.9938, 0.3895], ["O", 0.2228, 0.337, 0.1215], ["Sc", 0.5069, 0.4939, 0.0789], ["O", 0.956, 0.3538, 0.6759], ["O", 0.6829, 0.569, 0.7135], ["Zr", 0.7407, 0.5468, 0.9015], ["Zr", 0.2993, 0.2205, 0.7537], ["O", 0.6776, 0.728, 0.8871], ["Sc", 0.23, 0.0004, 0.1689], ["Zr", 0.1698, 0.5087, 0.141], ["O", 0.0225, 0.8192, 0.3221], ["O", 0.2325, 0.7218, 0.8629], ["Sc", 0.4834, 0.1971, 0.2783], ["Sc", 0.9175, 0.732, 0.4475], ["Sc", 0.0657, 0.0388, 0.9414], ["O", 0.4797, 0.7938, 0.5852], ["O", 0.3826, 0.371, 0.8171], ["O", 0.3815, 0.1014, 0.4422], ["Sc", 0.0699, 0.9664, 0.6622], ["O", 0.7947, 0.4049, 0.2639], ["O", 0.8734, 0.7696, 0.0019], ["O", 0.1111, 0.5633, 0.3146], ["Sc", 0.115, 0.431, 0.6003], ["O", 0.8727, 0.1823, 0.167], ["O", 0.2496, 0.2938, 0.5874], ["O", 0.6794, 0.0841, 0.7151], ["Zr", 0.6709, 0.7776, 0.0634], ["O", 0.3905, 0.1306, 0.901], ["Sc", 0.5931, 0.7563, 0.7272], ["O", 0.6504, 0.0357, 0.4786], ["O", 0.0401, 0.9685, 0.1129], ["Sc", 0.7097, 0.5676, 0.2697], ["O", 0.8857, 0.0978, 0.4213], ["O", 0.7817, 0.912, 0.1702], ["O", 0.3771, 0.1013, 0.1793], ["Zr", 0.7544, 0.0863, 0.0702], ["Sc", 0.036, 0.7017, 0.9187], ["Sc", 0.5357, 0.4483, 0.7444], ["Sc", 0.3522, 0.2259, 0.048], ["O", 0.8112, 0.3722, 0.8646], ["O", 0.6985, 0.5804, 0.0799], ["O", 0.7716, 0.835, 0.4435], ["Zr", 0.7789, 0.4612, 0.5863], ["O", 0.6637, 0.1776, 0.9363], ["Sc", 0.5072, 0.4336, 0.4113], ["Zr", 0.306, 0.7359, 0.0418], ["O", 0.7511, 0.8459, 0.6986], ["O", 0.3373, 0.7091, 0.4202], ["O", 0.1129, 0.0947, 0.5239], ["O", 0.5976, 0.2721, 0.4065], ["O", 0.3376, 0.5422, 0.0039], ["O", 0.1609, 0.374, 0.778], ["O", 0.4886, 0.8919, 0.3449], ["O", 0.8415, 0.3306, 0.4682], ["Sc", 0.7712, 0.2299, 0.3269], ["Sc", 0.4559, 0.7236, 0.2635], ["O", 0.5799, 0.4664, 0.9162], ["O", 0.2174, 0.9215, 0.3724], ["O", 0.2087, 0.5773, 0.6554], ["O", 0.0136, 0.4086, 0.1791], ["O", 0.9138, 0.0854, 0.6755], ["Zr", 0.2989, 0.9033, 0.8081], ["O", 0.3639, 0.3318, 0.3546], ["Sc", 0.9522, 0.8167, 0.1574], ["Zr", 0.2351, 0.225, 0.4234], ["O", 0.6504, 0.1058, 0.2338], ["O", 0.9397, 0.554, 0.5204], ["Zr", 0.9523, 0.4642, 0.3439], ["O", 0.3048, 0.6153, 0.2032], ["O", 0.5258, 0.5394, 0.2626], ["O", 0.4525, 0.4871, 0.5691], ["O", 0.4327, 0.6149, 0.7612], ["Zr", 0.9926, 0.3999, 0.8563], ["O", 0.0084, 0.2424, 0.954], ["O", 0.1864, 0.1331, 0.0399], ["Sc", 0.7973, 0.9707, 0.5715], ["O", 0.4887, 0.73, 0.0719], ["Zr", 0.0536, 0.2335, 0.1332], ["O", 0.2496, 0.9124, 0.9816], ["O", 0.872, 0.0535, 0.9235], ["O", 0.0765, 0.3415, 0.4444], ["O", 0.475, 0.89, 0.8108], ["O", 0.6629, 0.9443, 0.9697], ["Sc", 0.962, 0.211, 0.5439], ["Sc", 0.5845, 0.1722, 0.5762], ["Zr", 0.367, 0.6459, 0.5916], ["Sc", 0.7895, 0.1948, 0.8027], ["O", 0.129, 0.1389, 0.2823], ["Sc", 0.1939, 0.7307, 0.3091], ["O", 0.4864, 0.3178, 0.1305], ["O", 0.0161, 0.8759, 0.8277], ["O", 0.3067, 0.8322, 0.1929], ["O", 0.107, 0.7056, 0.0902], ["O", 0.6393, 0.7517, 0.2474], ["Zr", 0.2688, 0.5236, 0.8367], ["Sc", 0.5495, 0.0598, 0.8475], ["O", 0.1826, 0.0654, 0.7837], ["Sc", 0.8212, 0.8851, 0.8553], ["O", 0.2501, 0.8788, 0.6353], ["O", 0.9202, 0.5829, 0.8458]]}, "run_times": ["r²SCAN and HSE06 on the channel's crystal in our DFT code (8 atoms): 8 s on 16 vCPUs (Intel Xeon).", "melt, quench and vibrations of the glass with PET-MAD, 6 runs (108 atoms): 1,836 to 2,384 s each on 4 vCPUs (AMD EPYC).", "r²SCAN relaxation of the glass in our DFT code, 6 runs (108 atoms): 117 to 609 s each on 16 vCPUs (AMD EPYC, Intel Xeon).", "levels of the glass in our DFT code, once with HSE06 and twice with dielectric-dependent PBE0, 6 runs (108 atoms): 247 to 283 s each on 16 vCPUs (AMD EPYC).", "melt and quench of the insulator on the channel with PET-MAD, 10 runs (280 atoms): 888 to 2,321 s each on 16 vCPUs (AMD EPYC, Intel Xeon).", "r²SCAN relaxation of the stack in our DFT code, 10 runs (376 atoms): 186 to 505 s each on 16 vCPUs (AMD EPYC, Intel Xeon)."]}